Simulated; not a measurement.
{"formula": "FeGa4Al", "space_group": "I4/mcm", "property": "orbital make-up of the electronic states", "method": {"name": "r²SCAN, with Löwdin's projections of the states", "program": "our DFT code", "known_error": "In our tests on 61 crystals, our DFT code and VASP agreed within 0.05 eV on a centre and 1 point on a share nine times in ten, but another choice of orbitals often changes a share by 10 to 60% of itself, and typically moves a centre by 0.1 eV, or by 0.3 for an early metal's d and 0.7 for a metal's p."}, "notes": ["Our DFT code projects the states on free atoms' orbitals, made orthogonal by Löwdin's method, and our own script averages over energy, so counts and shares are approximate.", "A shell's centre is the mean energy of the middle 80% of its filled states, over all its element's atoms, and its marks are the means around their 10% and 90% points. Its count includes its share of the bonds, so a formally empty shell has one too.", "Energies are from the Fermi level, and states are counted down to −12 eV, or −17 for Ga 4s, Ga 4p and Al 3p. A shell may have gaps between its marks, so its centre is a mean and needn't be a level. Weight in a distant band can pull a mark far out, and the centre too.", "Densities of states are of both spins, and are converged to about 5%, except beside narrow peaks and in dips. Those at the Fermi level are averaged over about 0.1 eV, so beside a steep edge they take in its tail.", "The rest of the states lies in shells that aren't named, such as most elements' outer s, or in no orbital, as between the atoms. Most metals' empty p shells aren't projected on, so their neighbours' counts and shares take in part of that weight.", "The remaining notes are on the crystal's structure and ground state.", "r²SCAN puts the magnetic metals Cr, Fe and Co too low in energy beside many of their compounds, so one that has been made can seem unstable, most of all where that element is among its competing phases.", "r²SCAN can give a metal moments that are too large, or that the real one lacks, and can choose the wrong order."], "values": {"filled_shells": {"Fe 3d": {"electrons_per_atom": 6.9, "centre_eV": -2.18, "lower_mark_eV": -4.0, "upper_mark_eV": -0.7}, "Ga 4s": {"electrons_per_atom": 1.1, "centre_eV": -6.11, "lower_mark_eV": -10.3, "upper_mark_eV": -1.6}, "Ga 4p": {"electrons_per_atom": 2.0, "centre_eV": -3.92, "lower_mark_eV": -9.0, "upper_mark_eV": -0.7}, "Al 3p": {"electrons_per_atom": 2.0, "centre_eV": -4.43, "lower_mark_eV": -9.1, "upper_mark_eV": -1.3}}, "states_at_the_fermi_level_per_eV_per_atom": 0.33, "mean_states_per_eV_per_atom_in_ranges_from_the_fermi_level": {"−1.5 to 0 eV": 0.54, "−0.3 to 0 eV": 0.37, "0 to 0.3 eV": 0.33, "0 to 1.5 eV": 0.35}, "shares_at_the_fermi_level_percent": {"Ga 4p": 44, "Fe 3d": 36, "Ga 4s": 11, "Al 3p": 4, "the rest": 5}, "states_at_the_fermi_level_per_eV_per_atom_of_its_element": {"Fe 3d": 0.71, "Ga 4s": 0.055, "Ga 4p": 0.22, "Al 3p": 0.083}}, "structure": {"cell": {"a": 6.287, "c": 9.59}, "sites": [["Fe", "4a", 0, 0, 0.25], ["Ga", "16l", 0.1541, 0.6541, 0.1446], ["Al", "4c", 0, 0, 0]], "relaxed_in": "r²SCAN", "starting_structure": "a calculated one from the Alexandria database"}, "ground_state": {"method": "r²SCAN", "program": "our DFT code", "energy_above_hull_meV_per_atom": 49, "magnetic_order": "ferromagnetic"}, "notes_on_the_results": {"notes": ["Within 1.5 eV of the Fermi level the density of states, per eV and atom and averaged over about 0.1 eV, is highest (0.75) at −0.80 eV. Within 1.5 eV of the Fermi level it is lowest (0.28) at +1.25 eV."]}, "run_times": {"this_property": ["Our DFT code, r²SCAN single point with density of states (12 atoms, 8×8×8 k-mesh, 14×14×14 k-mesh for the density of states, spin-polarised): 52 s on 16 vCPUs (AMD EPYC)."]}}